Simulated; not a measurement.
{"formula": "PdCu2Ag", "space_group": "P4/mmm", "property": "orbital make-up of the electronic states", "method": {"name": "r²SCAN, with Löwdin's projections of the states", "program": "our DFT code", "known_error": "In our tests on 61 crystals, our DFT code and VASP agreed within 0.05 eV on a centre and 1 point on a share nine times in ten, but another choice of orbitals often changes a share by 10 to 60% of itself, and typically moves a centre by 0.1 eV, or by 0.3 for an early metal's d and 0.7 for a metal's p."}, "notes": ["Our DFT code projects the states on free atoms' orbitals, made orthogonal by Löwdin's method, and our own script averages over energy, so counts and shares are approximate.", "A shell's centre is the mean energy of the middle 80% of its filled states, over all its element's atoms, and its marks are the means around their 10% and 90% points. Its count includes its share of the bonds, so a formally empty shell has one too.", "Energies are from the Fermi level, and states are counted down to −12 eV. A shell may have gaps between its marks, so its centre is a mean and needn't be a level. Weight in a distant band can pull a mark far out, and the centre too.", "Densities of states are of both spins, and are converged to about 5%, except beside narrow peaks and in dips. Those at the Fermi level are averaged over about 0.1 eV, so beside a steep edge they take in its tail."], "caution": "Some of these results are doubtful; see the notes after them.", "structure": {"cell": {"a": 3.966, "c": 3.501}, "sites": [["Pd", "1a", 0, 0, 0], ["Cu", "2e", 0, 0.5, 0.5], ["Ag", "1c", 0.5, 0.5, 0]], "relaxed_in": "r²SCAN", "starting_structure": "a calculated one from the Alexandria database"}, "values": {"filled_shells": {"Pd 4d": {"electrons_per_atom": 9.5, "centre_eV": -2.64, "lower_mark_eV": -4.9, "upper_mark_eV": -1.1}, "Cu 3d": {"electrons_per_atom": 9.8, "centre_eV": -2.3, "lower_mark_eV": -3.9, "upper_mark_eV": -1.3}, "Ag 4d": {"electrons_per_atom": 9.8, "centre_eV": -5.05, "lower_mark_eV": -6.0, "upper_mark_eV": -2.6}}, "states_at_the_fermi_level_per_eV_per_atom": 0.26, "mean_states_per_eV_per_atom_in_ranges_from_the_fermi_level": {"−1.5 to 0 eV": 1.14, "−0.3 to 0 eV": 0.27, "0 to 0.3 eV": 0.28, "0 to 1.5 eV": 0.25}, "shares_at_the_fermi_level_percent": {"Cu 3d": 21, "Pd 4d": 16, "Ag 4d": 5, "the rest": 59}, "states_at_the_fermi_level_per_eV_per_atom_of_its_element": {"Pd 4d": 0.17, "Cu 3d": 0.11, "Ag 4d": 0.047}}, "ground_state": {"method": "r²SCAN", "program": "our DFT code", "energy_above_hull_meV_per_atom": 59, "magnetic_order": "none"}, "notes_on_the_results": {"notes": ["Within 1.5 eV of the Fermi level the density of states, per eV and atom and averaged over about 0.1 eV, is highest (3.50) at the lower end of that range. Within 1.5 eV of the Fermi level it is lowest (0.20) at +0.60 eV.", "The rest of the states lies in shells that aren't named, such as most elements' outer s, or in no orbital, as between the atoms. At the Fermi level it is so large that the named shells are a poor description. Most metals' empty p shells aren't projected on, so their neighbours' counts and shares take in part of that weight."]}, "run_times": {"this_property": ["Our DFT code, r²SCAN single point with density of states (4 atoms, 810 k-points, 5,491-point k-mesh for the density of states): 23 s on 4 vCPUs (Intel Xeon)."]}}